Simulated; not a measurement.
{"film": "amorphous In–Ga–Zn oxide (In:Ga:Zn = 5:1:3)", "defect": "two added H, from a split H₂", "method": "Plane-wave PAW DFT in VASP 6.6.1, with the potentials In_d, Ga_d_GW, Zn, O and H, at 450 eV, in a periodic amorphous cell of about 72 metal atoms, made self-consistent at the one k-point (¼, ¼, ¼). Each run begins with a rough one in PBEsol, which in a charged cell gives a BRMIX warning, as it starts from neutral atoms. Every run is a single point at a structure that r²SCAN relaxed in our DFT code, in a cell that a learned potential had quenched. A defect's structure is a minimum from a search about one site. It needn't be the lowest there, nor its charge the stable one. The cell has one defect for about 100 O, and a uniform background cancels any charge. Its O are matched to the perfect film's by the least movement, which also names any vacant site, and a distance from the defect is from the nearest of that site and its H. r²SCAN and LAK are meta-GGAs, and HSE06 is a screened hybrid. A shift is a core electron's binding energy, as XPS sees it, less its element's mean in the perfect cell. An initial-state shift has no hole, and is that of the depth of r²SCAN's 1s level, for the metals too. A shift with the hole comes from the cost in total energy of taking an electron from one atom's O 1s, In 3d, Ga 2p or Zn 2p shell and out of the cell, while the valence electrons relax, without spin, and the atoms and the other core electrons are held. That cost less the 1s level's depth is set against its mean over eight O, or two atoms of that metal, drawn at random from the perfect cell, and the difference is added to the initial-state shift. A defect's cell is aligned with the perfect one on the levels of the half of the atoms that lie furthest from the defect. The atoms described are any hydroxyl's O, the nearest metal to any H on metal and, where electrons are trapped, the nearby metal or pair of metals whose spheres gain most s electrons in r²SCAN. Beside an H, those must also match the metals that hold the electrons in our DFT code. If that leaves no O or no metal, the most changed one is added, which is that within 4 Å whose 1s level the defect moves most, up or down. In, Ga and Zn count as bonded to O within 2.65, 2.35 and 2.5 Å, and to H within 2.45, 2.2 and 2.25, and H to O within 1.3.", "film's_making": "The film is modelled by 6 cubic, periodic and stoichiometric cells of 168 atoms, with no surface and no hydrogen of their own. A learned potential cooled each from a melt, at 10 K/ps from 1,900 to 700 K, at no pressure. 2 more of this film's cells were dropped for beginning to crystallise. r²SCAN relaxed the cells to zero pressure, though a cube keeps a shear stress of about 1 GPa, and aged them: it put a vacancy (neutral, and +2) or a proton at each O, or a hydride beside each metal atom, relaxed, undid that and relaxed again, and kept any form that was over 0.04 eV lower with no O–O or metal–metal bond. A wider search can still find lower ones. A sputtered or ALD film isn't made so, and its structure may differ.", "known_errors": "An initial-state shift can have the wrong sign beside a defect: in our first 450 or so defects, r²SCAN's hole added 0.4 to 1.0 eV at a hydroxyl, and took 0.3 to 1.0 eV from a metal with trapped electrons, 0.2 ± 0.1 from a hydride's metal and 0.1 ± 0.2 from an O beside a vacancy. Beside a charged defect that was alone, with no free carriers, the shifts would be roughly 0.2 eV higher for each positive charge and lower for each negative one, which can be 100% of them, and that isn't added. The few drawn atoms leave the zero of the shifts with a hole unsure by about 0.04 eV, or 8% of a shift of 0.5 eV. In five defects' cells, a cutoff of 600 eV or four k-points moved r²SCAN's shifts by at most 0.01 eV, or 2% of their mean size. Between gases, such shifts were within about 5% of those of PySCF with all electrons, though each metal had only two or three gases. No larger cell was tried, and no second code has repeated a film.", "lab_check": "Against hydroxyls' measured O 1s shifts in eight crystalline hydroxides and oxyhydroxides, r²SCAN's were 14% (0.16 eV) off on average, mostly too small, which passes our bar of 25%. LAK's and HSE06's were 12% off. In amorphous InGaZnO₄, ZnGa₂O₄ and ZnAl₂O₄, seven separations of O 1s from a metal's line, less the same in that metal's own oxide, were 92% (0.23 eV) off in r²SCAN, which misses that bar, though the sources themselves scatter by 0.1 to 0.3 eV. The shifts of metal–metal bonds in GaSe and InSe had the right sign and were 33% too small, but are too few for a test. No shift at a vacancy or a hydride was checked.", "series": "XPS shifts: split H₂ molecules in amorphous In–Ga–Zn oxide (In:Ga:Zn = 5:1:3)", "cell": {"name": "cell 6, site 152", "atoms_with_no_defect": "In40 Ga8 Zn24 O96", "side_Å": 12.89, "film's_density_g/cm³": 6.31}, "charge": "0", "hydrogen_is": "one H on metal and a hydroxyl", "atoms_within_4_Å_of_the_defect_or_described_below,_by_their_numbers_in_this_cell,_xyz_in_Å": "H 168: 0.00 0.00 0.00; H 169: 0.58 -0.78 -1.25; O 137: -0.76 0.47 0.42; Zn 63: -0.06 0.02 -2.64; Zn 51: 0.83 -2.52 -0.25; O 152: 0.96 -1.46 1.49; In 0: -2.21 -1.10 -0.49; In 16: -0.80 -0.32 2.46; In 4: 0.11 2.60 -0.28; O 86: 1.72 -0.21 -3.70; O 133: -1.06 -2.92 -0.63; O 118: 2.04 -3.11 -1.69; O 135: 1.97 1.87 0.62; In 17: 2.95 -1.65 -2.72; O 123: -0.88 -1.91 -3.51; In 3: 2.38 0.19 1.77; O 164: 0.51 2.04 -2.28; O 91: -2.29 0.26 -2.03; In 36: 2.49 1.55 -2.87; O 139: 3.85 0.06 -1.89; O 160: -2.77 -1.32 1.55; O 88: 0.87 0.70 3.34; O 79: -0.92 3.07 1.47; Ga 42: -2.53 2.25 1.67; Zn 59: 0.60 -1.80 -4.89; In 27: -1.19 -3.87 -2.58; O 109: -1.06 0.95 -4.22; Zn 50: -3.04 2.00 -1.42; O 146: -3.62 1.51 0.45", "atoms": [{"line": "O 1s of atom 137", "is": "a hydroxyl's O", "neighbours_(and_how_many_O_each_metal_has)": "In at 2.19 Å (6 O), In at 2.32 Å (5 O), In at 2.41 Å (6 O); H at 0.985 Å", "from_the_defect_Å": 0.98, "in_the_perfect_film": "In at 2.13 Å (6 O), Ga at 2.20 Å (5 O), In at 2.20 Å (5 O), In at 2.29 Å (6 O)", "moved_from_there_Å": 0.33, "initial-state_shift_in_r²SCAN_eV": 0.97, "of_which_the_change_from_the_perfect_film_eV": 1.05, "shift_with_the_hole_eV": {"r²SCAN": 1.4, "LAK": 1.55, "HSE06": 1.41}}, {"line": "Zn 2p of atom 63", "is": "the nearest metal to an H on metal", "neighbours": "O at 2.08, 2.09, 2.13, 2.27 and 2.33 Å; H at 1.73 Å; nearest metal In at 2.88 Å", "from_the_defect_Å": 1.73, "in_the_perfect_film": "O at 1.97, 2.01, 2.04, 2.06 and 2.27 Å; nearest metal In at 2.77 Å", "moved_from_there_Å": 0.3, "initial-state_shift_in_r²SCAN_eV": 0.05, "of_which_the_change_from_the_perfect_film_eV": 0.04, "shift_with_the_hole_eV": {"r²SCAN": -0.12, "LAK": -0.11, "HSE06": -0.15}}], "other_atoms_within_4_Å": {"columns": "the atom (and its neighbours), its distance from the defect in Å, its initial-state shift in r²SCAN, and the change in that from the perfect film, in eV", "rows": ["Zn 51 (4 O and 1 H, was 4 O) 2.03 0.01 0.06", "O 152 (In3Zn) 2.30 0.24 -0.06", "In 0 (5 O) 2.51 -0.05 0.12", "In 16 (6 O) 2.61 0.39 0.15", "In 4 (6 O) 2.62 -0.23 0.00", "O 86 (In2Zn2) 2.75 -0.33 -0.25", "O 133 (In3Zn) 2.77 0.21 -0.08", "O 118 (InZn2) 2.78 -0.04 -0.05", "O 135 (In3) 2.79 -0.16 0.01", "In 17 (5 O) 2.92 -0.10 -0.01", "O 123 (In2Zn2) 2.92 -0.12 -0.07", "In 3 (5 O) 2.97 0.36 0.06", "O 164 (In3Zn) 3.00 -0.04 -0.08", "O 91 (In2Zn2) 3.07 -0.19 -0.12", "In 36 (5 O) 3.42 -0.03 -0.04", "O 139 (In3Zn) 3.43 0.29 -0.01", "O 160 (In4Zn) 3.44 -0.04 0.16", "O 88 (In3Zn) 3.52 0.42 0.06", "O 79 (In2Ga) 3.52 -0.13 -0.05", "Ga 42 (4 O, was 5 O) 3.77 0.00 0.09", "Zn 59 (5 O) 3.78 -0.28 -0.13", "In 27 (5 O) 3.80 0.09 -0.07", "O 109 (In3Zn) 3.81 -0.30 0.07", "Zn 50 (5 O) 3.91 0.00 -0.01", "O 146 (GaZn2) 3.95 0.08 0.26"]}, "initial-state_shifts_in_r²SCAN_of_the_cell's_95_O_other_than_a_hydroxyl's": {"mean_change_from_the_perfect_film_of_the_14_within_4_Å_eV": -0.02, "greatest_eV": {"here": 0.71, "at_the_same_sites_in_the_perfect_film": 0.65}, "number_over_+0.8_eV": {"here": 0, "at_the_same_sites_in_the_perfect_film": 0}}, "mean_seconds_for_one_hole_on_16_vCPUs,_with_the_last_two_starting_from_r²SCAN's_orbitals": {"the start in PBEsol": 214, "r²SCAN": 360, "LAK": 460, "HSE06": 2224}, "run_times": ["r²SCAN ground state, with core levels and field gradients, in VASP, 2 runs (168 to 170 atoms): 562 to 766 s each on 16 vCPUs (AMD EPYC, Intel Xeon).", "single points with a core hole in r²SCAN, then LAK, then HSE06, in VASP, 2 runs (170 atoms): 2,942 to 3,579 s each on 16 vCPUs (AMD EPYC, Intel Xeon).", "LAK ground state, with core levels and field gradients, in VASP (170 atoms): 793 s on 16 vCPUs (AMD EPYC).", "HSE06 ground state, with core levels and field gradients, in VASP (170 atoms): 3,902 s on 16 vCPUs (AMD EPYC)."]}